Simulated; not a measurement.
{"formula": "Sr3PbO", "space_group": "Pm-3m", "property": "Bader charges", "method": {"name": "r²SCAN+rVV10, with Bader's analysis of the density", "program": "our DFT code", "known_error": "In our tests on over 100 crystals, our DFT code's and VASP's mean charges of an element differed by 0.01 e in the median, and by about 0.3 e at most, in perchlorates, where our DFT code's match a calculation with all the electrons."}, "notes": ["A Bader charge is not an oxidation state: in a salt it's usually smaller, and in an alloy it also counts how the atoms share the space.", "Our own script averages the atoms' charges, and gives any maximum of the density on a bond between two like atoms of a non-metal or metalloid to those atoms.", "Electrons between the atoms, as in an electride, count as an atom's unless the density has a maximum there.", "The values leave out spin–orbit coupling."], "caution": "The crystal's structure or ground state is in some doubt; see the notes after the results.", "structure": {"cell": {"a": 5.14}, "sites": [["Sr", "3c", 0, 0.5, 0.5], ["Pb", "1a", 0, 0, 0], ["O", "1b", 0.5, 0.5, 0.5]], "relaxed_in": "r²SCAN+rVV10", "starting_structure": "a measured one from the Crystallography Open Database"}, "values": {"mean_charges_e": {"Sr": 1.33, "Pb": -2.44, "O": -1.56}, "mean_basin_volumes_Å3": {"Sr": 20.5, "Pb": 57.5, "O": 16.9}}, "ground_state": {"method": "r²SCAN+rVV10", "program": "our DFT code", "energy_above_hull_meV_per_atom": 0, "magnetic_order": "none"}, "notes_on_the_results": {"notes": ["The remaining notes are on the crystal's structure and ground state.", "The ground state's bands, in r²SCAN+rVV10, touch or overlap only slightly, and that functional can close a real gap."]}, "run_times": {"this_property": ["Our DFT code, r²SCAN+rVV10 single point with Bader charges (5 atoms, 686 k-points): 8 s on 4 vCPUs (AMD EPYC)."]}}